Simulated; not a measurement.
{"formula": "Na2B2O4(OH)4·6H2O", "space_group": "P-1", "property": "orbital make-up of the electronic states", "method": {"name": "r²SCAN+rVV10, with Löwdin's projections of the states", "program": "our DFT code", "known_error": "In our tests on 61 crystals, our DFT code and VASP agreed within 0.05 eV on a centre and 1 point on a share nine times in ten, but another choice of orbitals often changes a share by 10 to 60% of itself, and typically moves a centre by 0.1 eV, or by 0.3 for an early metal's d and 0.7 for a metal's p."}, "notes": ["Our DFT code projects the states on free atoms' orbitals, made orthogonal by Löwdin's method, and our own script averages over energy, so counts and shares are approximate.", "A shell's centre is the mean energy of the middle 80% of its filled states, over all its element's atoms, and its marks are the means around their 10% and 90% points. Its count includes its share of the bonds, so a formally empty shell has one too.", "What a shell has below the lowest energy that is counted, as in the 2s bands of N, O and F, is left out, so its count can be short.", "Energies are from the valence-band top, and states are counted down to −12 eV. A shell may have gaps between its marks, so its centre is a mean and needn't be a level. Weight in a distant band can pull a mark far out, and the centre too.", "The shares of the highest filled and the lowest empty state are means over any states that are degenerate with them. Those within 0.3 eV can differ, since a flatter band nearby can outweigh that state.", "The rest of the states lies in shells that aren't named, such as most elements' outer s, or in no orbital, as between the atoms. Most metals' empty p shells aren't projected on, so their neighbours' counts and shares take in part of that weight.", "The remaining notes are on the crystal's structure and ground state.", "The gap in r²SCAN+rVV10 is typically 20 to 30% too narrow, by our tests."], "values": {"filled_shells": {"H 1s": {"electrons_per_atom": 0.4, "centre_eV": -6.82, "lower_mark_eV": -7.8, "upper_mark_eV": -3.9}, "B 2p": {"electrons_per_atom": 1.0, "centre_eV": -5.85, "lower_mark_eV": -7.7, "upper_mark_eV": -2.3}, "O 2p": {"electrons_per_atom": 4.8, "centre_eV": -3.64, "lower_mark_eV": -7.5, "upper_mark_eV": -0.9}}, "shares_within_0.3_eV_of_the_valence_band_top_percent": {"O 2p": 96, "B 2p": 1, "H 1s": 1, "the rest": 2}, "shares_within_0.3_eV_of_the_conduction_band_bottom_percent": {"O 2p": 64, "H 1s": 10, "B 2p": 4, "the rest": 22}, "shares_of_the_highest_filled_state_percent": {"O 2p": 97, "B 2p": 1, "the rest": 2}, "shares_of_the_lowest_empty_state_percent": {"O 2p": 58, "H 1s": 12, "B 2p": 4, "the rest": 26}}, "structure": {"cell": {"a": 6.579, "b": 6.925, "c": 7.149, "alpha": 70.27, "beta": 79.7, "gamma": 65.02}, "sites": [["Na", "1a", 0, 0, 0], ["Na", "1d", 0.5, 0, 0], ["H", "2i", 0.009, 0.6703, 0.499], ["H", "2i", 0.0945, 0.1797, 0.2587], ["H", "2i", 0.1215, 0.5332, 0.2], ["H", "2i", 0.2453, 0.9262, 0.3313], ["H", "2i", 0.3337, 0.5916, 0.1596], ["H", "2i", 0.3342, 0.1288, 0.6463], ["H", "2i", 0.3187, 0.9005, 0.6795], ["H", "2i", 0.3178, 0.4698, 0.9212], ["B", "2i", 0.3087, 0.5089, 0.6305], ["O", "2i", 0.0642, 0.5975, 0.6321], ["O", "2i", 0.1877, 0.0509, 0.2115], ["O", "2i", 0.2017, 0.6126, 0.0975], ["O", "2i", 0.2844, 0.0163, 0.7429], ["O", "2i", 0.3672, 0.7094, 0.5354], ["O", "2i", 0.3884, 0.3647, 0.4969], ["O", "2i", 0.3962, 0.3866, 0.8241]], "relaxed_in": "r²SCAN+rVV10", "starting_structure": "a measured one from the Crystallography Open Database"}, "ground_state": {"method": "r²SCAN+rVV10", "program": "our DFT code", "energy_above_hull_meV_per_atom": 40, "magnetic_order": "none"}, "notes_on_the_results": {"notes": ["The remaining notes are on the crystal's structure and ground state.", "Its volume ends 6% smaller than in the measured structure from which it began. The calculation leaves out thermal and zero-point expansion."]}, "run_times": {"this_property": ["Our DFT code, r²SCAN+rVV10 single point with density of states (34 atoms, 80 k-points, 810-point k-mesh for the density of states): 52 s on 16 vCPUs (AMD EPYC)."]}}